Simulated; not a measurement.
{"material": "amorphous Si₉₂B₈ oxide", "family": "silicate glasses and oxynitrides", "design": {"base": "Si", "second": "B", "second_percent": 8, "third": null, "third_percent": 0, "fourth": null, "fourth_percent": 0, "nitrogen": 0}, "nominal_atomic_percent": {"B": 2.7, "O": 66.22, "Si": 31.08}, "method": "One cell of this glass, which learned potentials quenched from the melt and DFT then relaxed. One cell's values scatter about the glass's. Springs kept the hot anions from pairing. So fast a quench leaves more disorder than a real glass has, and the composition may really crystallise or unmix. VASP then calculated the cells in r²SCAN+rVV10 at one k-point, without spin. A cell counts as relaxed if no force is over 0.15 eV/Å. A learned potential proposes how the ions follow a strain or a field, and directions in which it slides are pinned. That can leave one cell's modulus a fifth too high. The moduli are Voigt's averages, an upper bound. Neighbours are counted within 1.32 times the cation's usual distance to its three nearest anions, and their means are over the cations. The mean bond length averages each kind of bond's median. The formation energy is from the elements' crystals and molecules, whose runs had their own cutoff and k-meshes, with no correction. The electrons' responses are plain r²SCAN's. The spectrum is of independent electrons on a finer mesh, with the empty bands raised by HSE06's shift. Tauc's line is fitted where α is 30,000 to 200,000 per cm, and no gap is given where it ends well below the cells' lowest transitions. The index is at 633 nm, from ε∞ in a finite field, with that spectrum's dispersion.", "check_against_measurements": {"summary": "Against measurements on dense films and bulk glasses of oxides and oxynitrides, this method's mean error, and its root-mean-square error in a change, were: density 1% low and 5% (45 cases); Young's modulus 18% low and 21% (29 cases); index 1% high and 3% (34 cases); dielectric constant κ 3% low and 37% (76 cases); Tauc gap 13% low and 23% (31 cases, and 1 with no value). Over amorphous materials of all sorts, they were 1% high and 2% for 50 bond lengths, and 1% high and 13% for 53 coordination numbers. No formation energy or thermal conductivity was compared.", "properties": {"density": {"bar": "met", "least_change_taken_as_resolved": "12%"}, "Young's modulus": {"bar": "missed, with an error in a change of 21% (23% among films), against a bar of 11% and 64% for predicting no change", "least_change_taken_as_resolved": "26%"}, "refractive index": {"bar": "missed, with an error in a change of 4.1% among films, against a bar of 3.5% and 19% for predicting no change", "least_change_taken_as_resolved": "7%"}, "dielectric constant κ": {"bar": "missed, with an error in a change of 37% (45% among films), against a bar of 15% and 90% for predicting no change", "least_change_taken_as_resolved": "57%"}, "Tauc gap": {"bar": "missed, with an error in a change of 23%, against a bar of 9% and 39% for predicting no change", "least_change_taken_as_resolved": "26%"}, "mean bond length": {"bar": "missed, with an error in a change of 2.7% among films, against a bar of 2% and 22% for predicting no change", "least_change_taken_as_resolved": "4%"}, "mean coordination number": {"bar": "missed, with an error in a change of 13% (15% among films), against a bar of 10% and 69% for predicting no change", "least_change_taken_as_resolved": "17%"}}}, "atoms_in_the_cell": {"B": 2, "O": 67, "Si": 32}, "density_g_per_cm3": 2.296, "youngs_modulus_gpa": 72.169, "mean_coordination": 3.941, "mean_bond_length_angstrom": 1.61, "formation_energy_ev_per_atom": -2.947, "static_dielectric_constant": 3.848, "refractive_index": 1.477, "tauc_gap_ev": 8.151, "bulk_modulus_gpa": 48.706, "shear_modulus_gpa": 28.798, "electronic_dielectric_constant": 2.161, "hse06_gap_between_levels_at_gamma_ev": 7.31, "failures": [], "structure_from_the_learned_potential": {"cubic_cell_side_angstrom": 11.317, "positions_angstrom": {"B": [[11.021, 10.599, 1.869], [3.146, 1.97, 4.713]], "O": [[10.817, 8.279, 7.521], [0.879, 0.61, 9.703], [10.441, 1.754, 8.12], [4.04, 8.07, 11.281], [8.764, 7.629, 5.951], [10.193, 9.581, 1.497], [7.348, 10.333, 9.759], [11.152, 6.936, 5.19], [3.142, 2.919, 1.687], [3.519, 5.466, 1.739], [3.641, 0.782, 5.114], [0.573, 2.983, 1.815], [6.426, 3.45, 5.438], [1.331, 3.017, 8.662], [10.178, 5.081, 3.441], [6.099, 3.408, 9.468], [8.328, 3.229, 3.652], [4.962, 5.745, 10.177], [8.928, 7.338, 0.734], [1.356, 10.777, 5.418], [7.334, 1.099, 4.861], [10.542, 0.846, 5.523], [2.032, 1.982, 3.896], [3.595, 3.057, 9.962], [5.421, 3.917, 0.572], [5.839, 10.034, 0.513], [3.09, 4.852, 7.962], [5.428, 5.964, 7.29], [6.252, 7.958, 9.797], [6.359, 7.305, 1.068], [7.726, 9.154, 2.207], [8.879, 8.193, 9.306], [9.797, 7.645, 3.155], [4.535, 1.446, 8.217], [5.148, 8.89, 2.748], [8.886, 2.739, 6.212], [3.706, 7.403, 8.834], [7.437, 5.342, 10.918], [1.537, 7.334, 0.257], [10.446, 9.516, 5.229], [7.548, 9.874, 5.234], [11.224, 5.172, 0.407], [3.27, 7.156, 3.598], [9.437, 3.559, 1.341], [11.015, 9.57, 9.891], [5.245, 3.621, 3.013], [6.145, 7.685, 5.336], [0.936, 6.614, 2.771], [7.842, 5.43, 2.215], [5.919, 11.174, 6.805], [2.647, 9.074, 1.938], [10.915, 2.741, 10.615], [0.34, 11.184, 0.807], [5.002, 5.456, 4.671], [3.434, 9.558, 4.51], [11.195, 11.018, 3.165], [1.899, 5.129, 10.183], [3.799, 3.098, 5.116], [3.408, 10.499, 7.057], [4.855, 10.367, 9.216], [3.543, 6.969, 6.259], [5.599, 1.086, 10.581], [2.114, 9.821, 10.792], [2.039, 4.513, 3.532], [8.506, 0.28, 7.063], [11.169, 6.883, 9.681], [7.059, 8.812, 7.537]], "Si": [[4.333, 4.023, 1.733], [0.789, 6.143, 10.774], [4.784, 7.345, 10.051], [4.665, 11.186, 7.81], [7.767, 2.656, 5.036], [2.941, 10.698, 5.514], [5.91, 10.804, 10.404], [5.083, 6.578, 5.79], [2.498, 3.995, 9.203], [1.893, 3.093, 2.721], [10.486, 8.243, 9.113], [10.904, 3.594, 0.675], [2.438, 5.961, 2.9], [10.325, 8.092, 5.987], [9.158, 8.444, 1.922], [7.653, 6.329, 0.877], [10.876, 6.532, 3.631], [7.389, 8.466, 5.999], [6.03, 4.605, 10.566], [8.948, 4.334, 2.68], [0.213, 2.027, 9.284], [3.843, 6.253, 7.707], [3.619, 8.679, 3.191], [7.42, 8.834, 9.097], [6.247, 8.862, 1.588], [4.957, 2.229, 9.573], [11.198, 10.873, 4.794], [9.649, 1.406, 6.763], [7.302, 11.27, 6.002], [0.708, 10.614, 10.625], [5.119, 3.865, 4.596], [2.568, 8.575, 0.391]]}}, "structure_relaxed_by_dft": {"cubic_cell_side_angstrom": 11.294, "positions_angstrom": {"B": [[11.011, 10.589, 1.864], [3.127, 1.958, 4.707]], "O": [[10.811, 8.269, 7.505], [0.898, 0.618, 9.672], [10.417, 1.738, 8.106], [4.042, 8.055, 11.28], [8.756, 7.603, 5.935], [10.209, 9.547, 1.498], [7.339, 10.321, 9.733], [11.151, 6.913, 5.184], [3.135, 2.901, 1.655], [3.529, 5.447, 1.723], [3.629, 0.774, 5.118], [0.561, 2.968, 1.802], [6.39, 3.45, 5.451], [1.323, 3.025, 8.639], [10.164, 5.055, 3.439], [6.093, 3.41, 9.424], [8.291, 3.235, 3.662], [4.955, 5.732, 10.162], [8.925, 7.323, 0.728], [1.346, 10.757, 5.403], [7.298, 1.101, 4.854], [10.501, 0.85, 5.505], [2.025, 1.962, 3.871], [3.591, 3.062, 9.936], [5.433, 3.896, 0.567], [5.838, 10.022, 0.519], [3.07, 4.862, 7.939], [5.409, 5.958, 7.274], [6.243, 7.945, 9.776], [6.352, 7.297, 1.064], [7.727, 9.142, 2.204], [8.868, 8.182, 9.289], [9.778, 7.618, 3.156], [4.526, 1.442, 8.191], [5.144, 8.879, 2.752], [8.847, 2.736, 6.219], [3.695, 7.405, 8.826], [7.435, 5.335, 10.891], [1.537, 7.325, 0.274], [10.425, 9.494, 5.21], [7.531, 9.847, 5.205], [11.192, 5.165, 0.418], [3.271, 7.136, 3.582], [9.4, 3.548, 1.34], [11.002, 9.562, 9.871], [5.22, 3.58, 3.014], [6.142, 7.656, 5.307], [0.939, 6.591, 2.758], [7.821, 5.429, 2.221], [5.888, 11.123, 6.78], [2.638, 9.069, 1.949], [10.881, 2.735, 10.587], [0.35, 11.178, 0.8], [4.968, 5.44, 4.653], [3.436, 9.525, 4.525], [11.166, 11.018, 3.158], [1.898, 5.121, 10.181], [3.766, 3.093, 5.122], [3.377, 10.468, 7.065], [4.845, 10.343, 9.208], [3.532, 6.982, 6.238], [5.588, 1.097, 10.558], [2.127, 9.808, 10.769], [2.047, 4.49, 3.508], [8.474, 0.268, 7.048], [11.152, 6.872, 9.666], [7.046, 8.792, 7.514]], "Si": [[4.335, 3.997, 1.718], [0.787, 6.137, 10.765], [4.777, 7.334, 10.042], [4.645, 11.153, 7.8], [7.729, 2.657, 5.043], [2.929, 10.667, 5.517], [5.904, 10.793, 10.388], [5.068, 6.564, 5.769], [2.491, 4.001, 9.182], [1.888, 3.07, 2.696], [10.474, 8.234, 9.096], [10.866, 3.585, 0.671], [2.443, 5.94, 2.88], [10.317, 8.073, 5.974], [9.158, 8.428, 1.918], [7.645, 6.321, 0.874], [10.862, 6.509, 3.625], [7.381, 8.44, 5.978], [6.032, 4.595, 10.536], [8.92, 4.325, 2.682], [0.215, 2.027, 9.261], [3.824, 6.263, 7.69], [3.615, 8.665, 3.194], [7.41, 8.819, 9.074], [6.242, 8.853, 1.593], [4.95, 2.232, 9.541], [11.168, 10.858, 4.779], [9.615, 1.4, 6.755], [7.272, 11.237, 5.983], [0.724, 10.605, 10.599], [5.087, 3.848, 4.594], [2.568, 8.566, 0.402]]}}, "run_times": ["melt and quench on the learned potential PET-MAD-S 1.6 (with VASP's single points, to correct its pressure), 4 runs (98 to 100 atoms): 3,069 to 5,239 s each on 4 vCPUs (AMD EPYC, Intel Xeon).", "r²SCAN+rVV10 relaxation in VASP, 6 runs (98 to 101 atoms): 222 to 827 s each on 16 vCPUs (AMD EPYC, Intel Xeon).", "r²SCAN response to a field in VASP, 3 runs (98 to 101 atoms): 1,508 to 1,737 s each on 16 vCPUs (AMD EPYC).", "r²SCAN response to a field in VASP (again, by damped steps, as the Born charges had missed their sum rule), 2 runs (98 to 100 atoms): 2,055 to 2,941 s each on 16 vCPUs (AMD EPYC).", "r²SCAN+rVV10 force constants in VASP, 3 runs (98 to 101 atoms): 495 to 812 s each on 16 vCPUs (AMD EPYC, Intel Xeon).", "r²SCAN+rVV10 elastic constants in VASP, 5 runs (98 to 101 atoms): 602 to 1,270 s each on 16 vCPUs (AMD EPYC, Intel Xeon).", "HSE06 levels in VASP, 3 runs (98 to 101 atoms): 121 to 151 s each on 16 vCPUs (Intel Xeon).", "r²SCAN optical spectrum in VASP, 3 runs (98 to 101 atoms): 344 to 772 s each on 16 vCPUs (AMD EPYC, Intel Xeon).", "melt and quench on the learned potential PET-MAD-S 1.6, 2 runs (101 atoms): 8,902 to 8,939 s each on 4 vCPUs (AMD EPYC)."]}